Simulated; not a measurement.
{"formula": "Ni3In", "space_group": "P6_3/mmc", "property": "altermagnetism and spin splitting", "method": {"name": "r²SCAN", "program": "dft", "known_error": "Its classing of a given order agreed with a second analysis for all 137 antiferromagnets in our tests, so it is as sure as the calculated order and structure."}, "caution": "The crystal's structure or ground state is in some doubt; see the notes after the results.", "values": {"is_altermagnet": false, "largest_spin_moment_within_a_sphere_μB": 0.43}, "structure": {"cell": {"a": 5.298, "c": 4.176}, "sites": [["Ni", "6h", 0.844, 0.688, 0.25], ["In", "2c", "1/3", "2/3", 0.25]], "relaxed_in": "r²SCAN", "starting_structure": "a calculated one from the Materials Project"}, "ground_state": {"method": "r²SCAN", "program": "dft", "energy_above_hull_meV_per_atom": 51, "magnetic_order": "antiferromagnetic"}, "notes_on_the_results": {"notes": ["In the calculated order, spins are parallel out to 2.53 Å, and opposed in 2/3 of the Ni–Ni pairs at 2.82 Å and in none at 3.54 Å. The real crystal's pattern can be another.", "It isn't an altermagnet, since a translation takes one spin's atoms to the other's, which makes the two spins' bands the same at every k-point. None of the orders that were searched is one.", "The remaining notes are on the crystal's structure and ground state.", "DFT often gives a metal weak moments that the real one lacks, so this one's may not be real.", "In its magnetic order, a distortion strains the crystal by up to 0.3% and shifts atoms by up to 0.01 Å, which is averaged out in the structure that is given."]}}